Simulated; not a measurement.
{"formula": "CdIn2Te4", "space_group": "I-4", "property": "relaxed structure and ground state", "method": {"name": "r²SCAN+rVV10", "program": "dft", "spin_orbit_shift_from": {"band gap": "r²SCAN+rVV10+SOC", "formation energy": "r²SCAN+rVV10+SOC"}, "in_general": "The crystal is relaxed with density functional theory in a plane-wave PAW code, using r²SCAN+rVV10, with spin. That is r²SCAN, a meta-GGA functional, with the nonlocal rVV10 term for dispersion forces. DFT starts from a learned potential's guess (PET-MAD or PET-OMat) where that lies near the starting structure, and from the starting structure too where the guess goes far. A few collinear magnetic orders are tried wherever a moment survives, and the relaxation keeps the starting symmetry unless such an order lowers it. All this is at 0 K, for perfectly ordered crystals, without zero-point energy, spin–orbit coupling or a Hubbard U."}, "structure": {"cell": {"a": 6.292, "c": 12.475}, "sites": [["Cd", "2a", 0, 0, 0], ["In", "2b", 0, 0, 0.5], ["In", "2c", 0, 0.5, 0.25], ["Te", "8g", 0.2236, 0.2721, 0.6376]], "relaxed_in": "r²SCAN+rVV10", "starting_structure": "a measured one from the Crystallography Open Database", "before_relaxation": {"space_group": "I-4", "cell": {"a": 6.205, "c": 12.401}, "sites": [["Cd", "2a", 0, 0, 0], ["In", "2b", 0, 0, 0.5], ["In", "2c", 0, 0.5, 0.25], ["Te", "8g", 0.24, 0.26, 0.63]]}}, "values": {"volume_Å3_per_atom": 35.27, "density_g_per_cm3": 5.73, "formation_energy_eV_per_atom": -0.474, "cohesive_energy_eV_per_atom": 2.85, "band_gap_eV": 1.34, "least_direct_gap_eV": 1.34, "formation_energy_with_spin_orbit_eV_per_atom": -0.468, "band_gap_with_spin_orbit_eV": 1.07, "magnetic_order": "none"}, "measured": ["Measured at an unlisted temperature: a = 6.205 Å and c = 12.401 Å (Hahn et al., Zeitschrift für anorganische und allgemeine Chemie 279, 241, 1955; COD 1537379). The relaxed volume is 3.4% larger. In the measured cell, the relaxed fractional coordinates put every atom within 0.16 Å of its measured place."], "notes_on_the_results": {"notes": ["Relaxed CdIn₂Te₄: space group I-4, 7 atoms in the primitive cell, 35.27 Å³ per atom, 5.73 g/cm³", "Neighbours: Cd has 4 Te at 2.83 Å [CdTe₄ tetrahedron, angles 105 to 112°]. In1 has 4 Te at 2.80 Å [InTe₄ tetrahedron, angles 104 to 112°]. In2 has 4 Te at 2.81 Å [InTe₄ tetrahedron, angles 104 to 120°]. Te has 2 In at 2.80 and 2.81 Å and 1 Cd at 2.83 Å.", "Formation energy: −0.474 eV per atom, from hcp Cd (space group P6_3/mmc), fcc In (space group Fm-3m) and trigonal Te (space group P3_121).", "Magnetism: no moments survive from a start with parallel spins.", "Band gap (r²SCAN+rVV10): 1.34 eV, direct, at Γ.", "Band gap in r²SCAN+rVV10, with spin–orbit coupling: 1.07 eV, against 1.34 eV without it. With it the gap is direct, or nearly so.", "In r²SCAN+rVV10 the coupling raises the formation energy by 0.006 eV per atom, to −0.468."]}, "run_times": {"this_calculation": ["r²SCAN+rVV10 single point, 2 runs (7 atoms): 9 s (32 k-points) and 15 s (36 k-points, spin-polarised) on 4 vCPUs (Intel Xeon).", "r²SCAN+rVV10 relaxation (7 atoms, 36 k-points, 5 steps): 21 s on 4 vCPUs (Intel Xeon Platinum 8488C).", "r²SCAN+rVV10 relaxation (7 atoms, 144 k-points, 5 steps): 9 s on 16 vCPUs (AMD EPYC).", "r²SCAN+rVV10 single point with band energies, 2 runs (7 atoms, 36 k-points): 12 s (bands at 49 k-points) and 17 s (bands at 3 k-points) on 4 vCPUs (Intel Xeon).", "r²SCAN+rVV10+SOC single point with band energies (7 atoms, 32 k-points, bands at 8 k-points): 27 s on 4 vCPUs (Intel Xeon 6975P-C).", "r²SCAN+rVV10+SOC single point with band energies (7 atoms, 32 k-points, with a search for the band edges over many further k-points): 20 s on 16 vCPUs (Intel Xeon).", "Together these used 14 vCPU-minutes."]}}